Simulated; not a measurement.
{"formula": "CaIrF6", "space_group": "C2/m", "property": "effective masses", "method": {"name": "r²SCAN+rVV10 without spin–orbit coupling or phonons, as the bare bands' conductivity masses, averaged over each edge's carriers at 300 K", "program": "The DFT code and BoltzTraP2 26.3.1"}, "notes": ["A carrier's mass is the harmonic mean over directions.", "The distance to the next band is the least at one k-point, among the states within 0.1 eV of the edge.", "The masses are averaged over magnetic domains.", "Spin–orbit coupling on its heavy atoms can change the masses markedly.", "The moments are held in their order, which a real crystal may have lost at 300 K. Another order, even of nearly the same energy, can halve or double a heavy mass.", "Values are capped at 50 mₑ. A heavier mass is only rough, and the interpolation's noise can make it far too light.", "The remaining notes are on the crystal's structure and ground state.", "Without a U, the gap in r²SCAN+rVV10 of a compound with moments on an open d shell can be several times too narrow.", "The magnetic orders were compared without spin–orbit coupling, which is strong on Ir, and can change which is lowest.", "r²SCAN+rVV10 can choose the wrong magnetic order, or give one to a crystal that really has none."], "caution": "Some of these results are doubtful; see the notes after them.", "values": {"electron_mass_mₑ": "over 50", "electron_masses_by_direction_mₑ": {"at 3° from [10−1]": "over 50", "at 7° from [101]": "over 50", "along b": "over 50"}, "electron_mass_within_layers_mₑ": "over 50", "electron_density_of_states_mass_mₑ": 30, "effective_density_of_conduction_states_at_300_K_per_cm3": 4.2e+21, "distance_to_the_next_conduction_band_of_its_spin_eV": 2.44, "hole_mass_mₑ": 35, "hole_masses_by_direction_mₑ": {"at 5° from [101]": 19, "at 9° from [10−1]": 42, "along b": "over 50"}, "hole_mass_within_layers_mₑ": 26, "hole_density_of_states_mass_mₑ": 21, "effective_density_of_valence_states_at_300_K_per_cm3": 2.4e+21, "distance_to_the_next_valence_band_of_its_spin_eV": 0.17}, "structure": {"cell": {"a": 5.486, "b": 7.718, "c": 5.103, "beta": 100.62}, "sites": [["Ca", "2a", 0, 0, 0], ["Ir", "2d", 0, 0.5, 0.5], ["F", "4i", 0.2197, 0, 0.6727], ["F", "8j", 0.1737, 0.3359, 0.7627]], "relaxed_in": "r²SCAN+rVV10", "starting_structure": "a calculated one from the Alexandria database"}, "ground_state": {"method": "r²SCAN+rVV10", "program": "dft", "energy_above_hull_meV_per_atom": 23, "magnetic_order": "antiferromagnetic", "kind_of_order_is_decided_in_this_method": false}, "notes_on_the_results": {"notes": ["Electrons: 85 mₑ at 3° from [10−1], 300 at 7° from [101] and 660 along b, with a harmonic mean of 180. Within the layers the mass runs from 85 mₑ at 3° from [10−1] to 300 at 7° from [101], with a harmonic mean of 130. Their density-of-states mass, with all bands and valleys, is 30.2 mₑ. At the edge's own wavevector, the next band of its spin lies 2.59 eV higher. Among the states within 0.1 eV of the edge, that vertical distance falls to about 2.44 eV.", "Holes: 19.1 mₑ at 5° from [101], 41.6 at 9° from [10−1] and 110 along b, with a harmonic mean of 35.2. Within the layers the mass runs from 19.1 mₑ at 5° from [101] to 41.6 at 9° from [10−1], with a harmonic mean of 26.2. Their density-of-states mass, with all bands and valleys, is 20.9 mₑ. At the edge's own wavevector, the next band of its spin lies 0.31 eV lower. Among the states within 0.1 eV of the edge, that vertical distance falls to about 0.17 eV.", "The gap of these bands, 0.55 eV, is well under HSE06's, 2.15, so their edges may be other states than the real ones, or have other shapes.", "The magnetic cell is twice as large as the crystal's primitive cell. That folds the bands, so the next band can be the same one, brought from another wavevector.", "The remaining notes are on the crystal's structure and ground state.", "The crystal lies 23 meV per atom above another structure of this formula, one built by analogy with a form of CaRhF₆, in space group R-3.", "The magnetic order is undecided, since the lowest states are too close to rank with confidence.", "The gap depends on the order: in r²SCAN+rVV10 and on the same k-points, another state, with a net moment of 1.0 μB per formula unit, has a gap that is 0.17 eV narrower."], "on_the_method": {"known_error": "We have no test on magnets or on bands as narrow as its electrons' and holes', whose masses depend strongly on the functional, and whose real carriers often hop as small polarons."}}, "run_times": {"this_property": ["r²SCAN+rVV10 single point with band energies, 5 runs (16 atoms, 192 k-points, spin-polarised): from 20 s (bands at 40 k-points) to 52 s (bands at 320 k-points) on 16 vCPUs, summing to 2.5 min.", "BoltzTraP2, band interpolation and Boltzmann transport (16 atoms, 8 bands, 136 irreducible k-points): 6 s on 4 vCPUs (AMD EPYC).", "Together these used 41 vCPU-minutes."]}}